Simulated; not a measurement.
{"formula": "NaSrAs", "space_group": "Pnma", "property": "effective masses", "method": {"name": "r²SCAN+rVV10 without spin–orbit coupling or phonons, as the bare bands' conductivity masses, averaged over each edge's carriers at 300 K", "program": "The DFT code and BoltzTraP2 26.3.1", "known_error": "In our tests against HSE06 with spin–orbit coupling, r²SCAN's mean masses were 8% off for the electrons of 12 semiconductors and 13% off for the holes of nine, which were mostly too light."}, "notes": ["A carrier's mass is the harmonic mean over directions.", "The distance to the next band is the least at one k-point, among the states within 0.1 eV of the edge.", "The remaining notes are on the crystal's structure and ground state.", "The gap in r²SCAN+rVV10 is typically 20 to 30% too narrow, by our tests."], "structure": {"cell": {"a": 7.79, "b": 4.584, "c": 9.001}, "sites": [["Na", "4c", 0.1369, 0.25, 0.0614], ["Sr", "4c", 0.0353, 0.25, 0.6822], ["As", "4c", 0.2501, 0.25, 0.38]], "relaxed_in": "r²SCAN+rVV10", "starting_structure": "a guess, made by putting other elements into another crystal's structure, and relaxing or resizing it with learned potentials"}, "values": {"electron_mass_mₑ": 0.19, "electron_masses_by_direction_mₑ": {"along c": 0.17, "along b": 0.19, "along a": 0.2}, "electron_density_of_states_mass_mₑ": 0.18, "effective_density_of_conduction_states_at_300_K_per_cm3": 1.8e+18, "conduction_bottom_at": "Γ", "distance_to_the_next_conduction_band_eV": 0.16, "hole_mass_mₑ": 0.74, "hole_masses_by_direction_mₑ": {"along b": 0.34, "along a": 1.3, "along c": 2.8}, "hole_density_of_states_mass_mₑ": 1.1, "effective_density_of_valence_states_at_300_K_per_cm3": 2.9e+19, "valence_top_at": "Γ", "distance_to_the_next_valence_band_eV": 0.0}, "ground_state": {"method": "r²SCAN+rVV10", "program": "dft", "energy_above_hull_meV_per_atom": 8, "magnetic_order": "none"}, "notes_on_the_results": {"notes": ["The remaining notes are on the crystal's structure and ground state.", "The crystal lies 8 meV per atom above another structure of this formula, a measured one (COD 8104016) in space group P-62m."]}, "run_times": {"this_property": ["r²SCAN+rVV10 single point with band energies, 6 runs (12 atoms, 45 k-points): from 10 s (bands at 40 k-points) to 32 s (bands at 320 k-points) on 16 vCPUs (Intel Xeon), summing to 1.9 min.", "BoltzTraP2, band interpolation and Boltzmann transport (12 atoms, 8 bands, 592 irreducible k-points): 13 s on 4 vCPUs (Intel Xeon).", "Together these used 31 vCPU-minutes."]}}